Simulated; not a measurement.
{"reaction": "[VO(O₂)₂(H₂O)]⁻ + H₂O₂ ⇌ [VO(H₂O₂)(O₂)₂]⁻ + H₂O", "what": "Exchange of hydroxide, oxide or water for H₂O₂, to give V(V) with 3 × peroxide, at a net charge of −1", "ligand": {"name": "peroxide", "as_a_neutral_molecule": "H₂O₂", "SMILES_without_its_movable_protons,_and_with_its_donors_numbered": "[O-:1][O-:2]"}, "about": "An equilibrium in water at 25 °C and infinite dilution, of the sort that decides what wet etches, cleans and polishes dissolve and keep in solution. A complex here has one central atom, and is given in its lowest form found, with whatever number of bound waters that has. Ions and ligands are crossed to fill series, so many of these species would really precipitate, polymerise or react further, or form too slowly to be seen, and none of that is considered.", "series": ["Exchange of hydroxide, oxide or water for H₂O₂, to give M(V) with 3 × peroxide, at a net charge of −1", "Exchange of hydroxide, oxide or water for L, with a charge of 0, to give V(V) with 3 × L, at a net charge of −1", "Exchange of hydroxide, oxide or water for H₂O₂, to give V(V) with n × peroxide, at a net charge of −1", "Exchange of hydroxide, oxide or water for H₂O₂, to give V(V) with 3 × peroxide, at a net charge of q"], "method": {"solvent": "There are two models of the water, both inside a continuum. The fuller one gives each solute 12 explicit outer waters, beyond any that are bound to its centre. The other has no outer waters. The continuum has no hydrogen bonds, and hydrates small or highly charged ions too weakly, so without outer waters a reaction that neutralises charge is often too favourable by many powers of ten.", "structures": "The learned potential OrbMol-v2, with a cheap continuum and corrections from DFT, searched the number of bound waters, the donors, the protons' places, the shape and the conformation. The lowest forms were then relaxed in B3LYP-D4 by PySCF, in C-PCM water with SMD's radii, with def2-SVP on H to F, def2-TZVP on heavier atoms (less the main groups' f functions), and diffuse functions on N, chalcogens and halogens. They were ranked by their free energy in ωB97M-V, the main method, less 8 kJ/mol for each bound water, which is our estimate of its gain from outer waters. The lowest was given outer waters, as were any close second and any likely form with one or two more bound waters, which may last only among outer ones. The lowest of those was then taken, by that method and the potential's vibrations, or by DFT's own where those were in doubt. It's used in every method. The model with no outer waters uses the form from which that cluster was begun, which needn't be its own lowest. Except under its clusters, a species is described below as it is with no outer waters.", "outer_waters": "The learned potential searched about 250 arrangements of the outer waters on that form, and B3LYP-D4 relaxed the whole of the likeliest cluster in which the solute keeps its protons and ligands. Its vibrations are from one-sided differences of DFT's forces, less the potential's estimate of their anharmonic error. A solute X has the chemical potential of X(H₂O)₁₂, less that of (H₂O)₁₂ at a twelfth of the liquid's concentration. One minimum so stands for the liquid's many arrangements. Bound waters may come off as it relaxes, which leaves more than 12 outer ones, and those further ones are subtracted at water's own chemical potential. The solute's conformation isn't searched again among the waters, so it may keep an inner hydrogen bond that they would really open. A free ligand, or an ion with only water's ligands, usually has the mean of two or three independent searches. Any CCSD(T) value with outer waters is ωB97M-V's, plus what CCSD(T) changes in the reaction without them, in which each proton is for this counted as H₃O⁺ less H₂O. There is none if a species has another form among the waters.", "free_energies": "All methods share the terms for nuclear motion: a rigid rotor with B3LYP-D4's unscaled harmonic vibrations, from differences of its forces, with Grimme's free-rotor entropy for modes under about 100 cm⁻¹. Small imaginary wavenumbers, which waters' nearly free turns often give, count as real. The terms include the spin's multiplicity and the symmetry number, which for a complex and its clusters is that of its donors on the nearest ideal polyhedron, halved if it's chiral and its ligand isn't. A linear complex has the whole molecule's, if that is larger. Other forms, conformers and orbital degeneracy aren't counted. Solutes are at 1 mol/L, and water is the pure liquid.", "stand_ins": "So it searched again, with a closed-shell element standing in for the centre, for the forms and outer waters of [VO(O₂)₂(H₂O)]⁻, and for the forms and outer waters of [VO(H₂O₂)(O₂)₂]⁻. DFT relaxed both results with the real element, and the second was taken if it was clearly lower or a new form.", "energies": "Final energies are single points by PySCF, in the def2-TZVPD basis with density fitting, in SMD's continuum of water at 25 °C, with SMD18's radii for Br and I and at least 2 Å for each metal. Elements past Kr have def2's scalar-relativistic core potentials, and there is no other relativity, no spin–orbit coupling and no counterpoise correction. The second continuum is C-PCM, with 1.2 times the van der Waals radii (1.32 Å for H, and at least 2.4 Å for metals) and no surface tensions. The values in a vacuum are on the same structures. There most ions with two or more negative charges don't bind their last electrons, which only the basis holds in. CCSD(T) is a composite estimate of its basis limit in a vacuum, with ωB97M-V's solvation energy added: Hartree–Fock in quadruple zeta, MP2's correlation extrapolated from triple and quadruple zeta (both by PySCF), and Psi4's DLPNO-CCSD(T) less its local MP2 in triple zeta, with its normal cut-offs, but for a tight one on pairs and looser ones on triples. The bases are jun-cc-pV(n+d)Z for H, B to F and Al to Cl, cc-pwCVnZ for the d block, and aug-cc-pwCVnZ less its highest diffuse shell for the heavier p block, with core potentials from Cu on. The d block's outer cores and the heavier p block's d shells are correlated, and other cores are frozen. On 14 small reactions of ours, the local approximation was 0.014 eV (0.6% of their mean size) from canonical CCSD(T) on average, and at most 0.04 eV (3%), and bound every complex a little too weakly. The local approximation can err more for a metal's oxo ions than for other species. On seven such reactions it was within 0.04 eV of canonical CCSD(T) for four, and off by 1.0, 2.2 and 2.3 powers of ten for the rest, the last being for HMnO₄'s pKa with no outer waters, which it puts at −2.0 against the canonical −4.3 (about 50% off).", "water": "With outer waters, a water molecule's chemical potential is the step from (H₂O)₁₂ to (H₂O)₁₃, by the means of about 16 searches of each. Without them, it's that of one molecule in the continuum, at 55.34 mol/L.", "properties": "Charges, spins and Wiberg's bond orders are of ωB97M-V's orbitals in SMD, in intrinsic atomic orbitals that are built on the free atoms' Hartree–Fock orbitals. The frontier levels are that calculation's too, where the lowest empty one is often a diffuse state, and the dipole is about the centre of mass.", "tests": "Of 464 species that were searched again with twice the starts, 13 came out over 14 kJ/mol lower with outer waters, which is 2.5 powers of ten in a constant, and 13 as much higher. The largest fall was 25 kJ/mol. Of 925 searches of outer waters on ions that had several, 1 ended over 25 kJ/mol above their middle one, or the lower of two. Such a stray is left out, but wouldn't be noticed in a complex with a ligand, which nearly always has only one. In 189 reactions with no outer waters, ωB97M-V/def2-QZVPPD was 2.9 kJ/mol from the main method on average (4.2% of their free energies' mean size). In 189 reactions with no outer waters, ωB97M-V by Psi4 was 0.9 kJ/mol from the main method on average (1.3% of their free energies' mean size).", "runs": "The runs below include those on rival forms, whose warnings needn't apply to the forms that are used."}, "results": [{"model": "with 12 outer waters", "equation": "[VO(O₂)₂(H₂O)]⁻ + H₂O₂ ⇌ [VO(H₂O₂)(O₂)₂]⁻ + H₂O", "known_error": "We found too few measured constants of this sort to check it. As a rough guide, this is the check of our binding constants. Against 553 binding constants that were measured, or follow from measured constants, ωB97M-V's values with 12 outer waters were 2.5 powers of ten off on average (50% of their mean size), with a mean error of +1.8.", "scatter": "Independent searches of one solute's outer waters scatter by about 6 kJ/mol, which here is a standard deviation of about 1.5 in the value.", "log₁₀ K of exchange": {"ωB97M-V": -3.8, "PBE0-D3(BJ)": -3.2, "r²SCAN-D4": -2.8, "CCSD(T)": -4.4}, "agreement": "The 4 methods agree in sign, and span 1.6, or 42% of ωB97M-V's value. They share the structures and the model of the water, whose errors aren't in that spread."}, {"model": "with no outer waters", "equation": "[VO(O₂)₂(H₂O)]⁻ + H₂O₂ ⇌ [VO(H₂O₂)(O₂)₂]⁻ + H₂O", "known_error": "We found too few measured constants of this sort to check it. As a rough guide, this is the check of our binding constants. Against 553 binding constants that were measured, or follow from measured constants, ωB97M-V's values with no outer waters were 9.3 powers of ten off on average (185% of their mean size), with a mean error of +9.3.", "log₁₀ K of exchange": {"ωB97M-V": -3.9, "PBE0-D3(BJ)": -4.0, "r²SCAN-D4": -3.4, "LC-ωPBE-D3(BJ)": -4.3, "CCSD(T)": -4.5}, "agreement": "The 5 methods agree in sign, and span 1.1, or 28% of ωB97M-V's value. They share the structures and the model of the water, whose errors aren't in that spread.", "in_another_continuum": {"ωB97M-V in C-PCM": -3.3}}], "free_energy's_parts_kJ_per_mol": {"ωB97M-V energy in a vacuum": -32.1, "ωB97M-V SMD solvation": 43.1, "B3LYP-D4 nuclear motion, with spin and symmetry": 11.5, "total with no outer waters": 22.5, "ωB97M-V change to the model with outer waters": -0.8, "total with 12 outer waters": 21.6}, "species": [{"species": "[VO(O₂)₂(H₂O)]⁻", "spin": "singlet", "coordination_number": 6, "shape": "irregular, and nearest to pentagonal pyramidal", "bonds_to_the_centre": [{"donor": "O of O₂", "B3LYP-D4_lengths_Å": [1.852, 1.855, 1.876, 1.878], "ωB97M-V_bond_orders": [0.72, 0.72, 0.68, 0.67]}, {"donor": "O", "B3LYP-D4_lengths_Å": [1.601], "ωB97M-V_bond_orders": [1.89]}, {"donor": "H₂O", "B3LYP-D4_lengths_Å": [2.113], "ωB97M-V_bond_orders": [0.28]}], "ωB97M-V_charges_e": {"V": 1.36, "O₂, on average": -0.96, "H₂O": 0.18, "O": -0.62}, "most_positive_proton": {"on": "O", "ωB97M-V_charge_e": 0.441, "B3LYP-D4_bond_length_Å": 0.972}, "ωB97M-V_levels_eV": {"highest filled": -8.949, "lowest empty": 0.736}, "ωB97M-V_dipole_D": 9.15, "ωB97M-V_SMD_solvation_energy_kJ_per_mol": -332.5, "CCSD_T1_diagnostic": 0.0298, "B3LYP-D4_zero_point_energy_kJ_per_mol": 105.1, "symmetry_number": 1, "searched": {"relaxations by the learned potential": 1056, "constitutions ranked by DFT": 122, "forms that DFT began to relax": 23}, "its_clusters_with_outer_waters": [{"hydrogen_bonds_given_to_the_outer_waters": 2, "hydrogen_bonds_taken_from_them": 7, "ωB97M-V_charge_on_them_e": -0.15, "B3LYP-D4_bonds_to_the_centre_Å": {"O of O₂": [1.871, 1.872, 1.884, 1.9], "O": [1.593], "H₂O": [2.023]}, "ωB97M-V_chemical_potential_less_that_with_no_outer_waters_kJ_per_mol": -12.2}]}, {"species": "H₂O₂", "spin": "singlet", "the_ligands'_movable_protons_are_on": {"O": 2}, "most_positive_proton": {"on": "O", "ωB97M-V_charge_e": 0.427, "B3LYP-D4_bond_length_Å": 0.975}, "ωB97M-V_most_negative_donor's_charge_e": -0.43, "ωB97M-V_levels_eV": {"highest filled": -11.226, "lowest empty": 1.436}, "ωB97M-V_dipole_D": 2.77, "ωB97M-V_SMD_solvation_energy_kJ_per_mol": -37.8, "CCSD_T1_diagnostic": 0.012, "B3LYP-D4_zero_point_energy_kJ_per_mol": 68.7, "symmetry_number": 2, "searched": {"relaxations by the learned potential": 88, "constitutions ranked by DFT": 1, "forms that DFT began to relax": 1}, "its_clusters_with_outer_waters": [{"hydrogen_bonds_given_to_the_outer_waters": 2, "hydrogen_bonds_taken_from_them": 3, "ωB97M-V_charge_on_them_e": 0.06, "ωB97M-V_chemical_potential_less_that_with_no_outer_waters_kJ_per_mol": 17.4}, {"hydrogen_bonds_given_to_the_outer_waters": 2, "hydrogen_bonds_taken_from_them": 3, "ωB97M-V_charge_on_them_e": 0.05, "ωB97M-V_chemical_potential_less_that_with_no_outer_waters_kJ_per_mol": 14.0}, {"hydrogen_bonds_given_to_the_outer_waters": 2, "hydrogen_bonds_taken_from_them": 3, "ωB97M-V_charge_on_them_e": 0.04, "ωB97M-V_chemical_potential_less_that_with_no_outer_waters_kJ_per_mol": 11.1}]}, {"species": "[VO(H₂O₂)(O₂)₂]⁻", "spin": "singlet", "coordination_number": 6, "shape": "irregular, and nearest to pentagonal pyramidal", "bonds_to_the_centre": [{"donor": "O of O₂", "B3LYP-D4_lengths_Å": [1.84, 1.845, 1.87, 1.873], "ωB97M-V_bond_orders": [0.74, 0.74, 0.68, 0.68]}, {"donor": "OH of H₂O₂", "B3LYP-D4_lengths_Å": [2.155], "ωB97M-V_bond_orders": [0.24]}, {"donor": "O", "B3LYP-D4_lengths_Å": [1.606], "ωB97M-V_bond_orders": [1.84]}], "ωB97M-V_charges_e": {"V": 1.36, "H₂O₂": 0.14, "O₂, on average": -0.93, "O": -0.63}, "the_ligands'_movable_protons_are_on": {"O": 1, "O, bound to the centre": 1}, "most_positive_proton": {"on": "O", "ωB97M-V_charge_e": 0.451, "B3LYP-D4_bond_length_Å": 0.979}, "ωB97M-V_levels_eV": {"highest filled": -9.058, "lowest empty": 0.555}, "ωB97M-V_dipole_D": 7.82, "ωB97M-V_SMD_solvation_energy_kJ_per_mol": -296.4, "CCSD_T1_diagnostic": 0.0284, "B3LYP-D4_zero_point_energy_kJ_per_mol": 115.3, "symmetry_number": 1, "searched": {"relaxations by the learned potential": 1320, "constitutions ranked by DFT": 137, "forms that DFT began to relax": 35}, "other_forms": [{"form": "[VO(HO₂)₂(O₂)]⁻", "spin": "singlet", "shape": "pentagonal pyramidal", "donors": {"O of HO₂": 2, "O of O₂": 2, "OH of HO₂": 1, "O": 1}, "the_ligands'_movable_protons_are_on": {"O": 1, "O, bound to the centre": 1}, "free_energy_above_it_with_no_outer_waters_kJ_per_mol": {"ωB97M-V": -1.1, "PBE0-D3(BJ)": -3.8, "r²SCAN-D4": -8.5, "LC-ωPBE-D3(BJ)": 1.0}}, {"form": "[VO(HO₂)₂(O₂)]⁻", "spin": "singlet", "shape": "square pyramidal", "donors": {"O of O₂": 2, "O of HO₂": 2, "O": 1}, "the_ligands'_movable_protons_are_on": {"O": 2}, "free_energy_above_it_with_no_outer_waters_kJ_per_mol": {"ωB97M-V": 0.5, "PBE0-D3(BJ)": -3.2, "r²SCAN-D4": -5.4, "LC-ωPBE-D3(BJ)": 2.3}}], "B3LYP-D4_harmonic_wavenumbers_cm⁻¹": "13 96 154 184 191 217 270 298 308 355 386 490 560 587 632 673 925 947 962 987 1359 1437 3591 3665", "B3LYP-D4_atoms_Å": "V 0.000 0.000 0.000; O 1.812 0.908 -2.254; O 0.494 1.154 -1.752; O -0.272 -1.336 -1.235; O -0.643 -1.757 0.094; O -1.147 0.497 1.391; O -0.895 1.552 0.441; O 1.526 0.032 0.500; H 2.307 0.686 -1.434; H 0.476 2.119 -1.595", "forms_compared_with_outer_waters": {"about": "Each is from its own search, and as DFT left it. Their free energies are by ωB97M-V and the learned potential's vibrations, and are unsure by about 10 kJ/mol. ", "forms": [{"form": "[VO(H₂O₂)(O₂)₂]⁻", "spin": "singlet", "shape": "pentagonal pyramidal", "donors": {"OH of H₂O₂": 1, "O of O₂": 4, "O": 1}, "the_ligands'_movable_protons_are_on": {"O": 1, "O, bound to the centre": 1}, "free_energy_kJ_per_mol": 0}, {"form": "[VO(HO₂)₂(O₂)]⁻", "spin": "singlet", "shape": "pentagonal pyramidal", "donors": {"O of HO₂": 2, "O of O₂": 2, "OH of HO₂": 1, "O": 1}, "the_ligands'_movable_protons_are_on": {"O": 1, "O, bound to the centre": 1}, "free_energy_kJ_per_mol": 6}]}, "its_clusters_with_outer_waters": [{"hydrogen_bonds_given_to_the_outer_waters": 2, "hydrogen_bonds_taken_from_them": 7, "ωB97M-V_charge_on_them_e": -0.04, "B3LYP-D4_bonds_to_the_centre_Å": {"O of O₂": [1.859, 1.861, 1.864, 1.895], "OH of H₂O₂": [2.047], "O": [1.607]}, "ωB97M-V_chemical_potential_less_that_with_no_outer_waters_kJ_per_mol": -7.9}], "the_first_cluster's_B3LYP-D4_atoms_Å": "V 0.000 0.000 0.000; O 0.380 2.308 -1.853; O -0.093 1.971 -0.546; O -0.983 -0.253 -1.560; O -0.957 -1.449 -0.758; O -0.454 -0.625 1.691; O -0.224 0.792 1.672; O 1.557 -0.304 -0.257; H 1.379 2.219 -1.762; H 0.250 2.768 0.122; O -2.958 -2.897 -2.272; H -2.319 -3.069 -3.000; H -2.418 -2.416 -1.618; O 0.691 -3.458 -1.828; H 1.467 -2.965 -2.156; H 0.134 -2.756 -1.420; O 4.290 0.678 -3.369; H 3.707 -0.114 -3.258; H 4.075 1.027 -4.247; O 2.518 -1.360 -2.769; H 1.742 -1.100 -3.322; H 2.288 -1.006 -1.886; O -0.035 6.087 -0.236; H 0.716 6.684 -0.376; H -0.245 5.718 -1.132; O -0.658 4.792 -2.550; H -0.266 3.912 -2.348; H -0.207 5.090 -3.354; O -0.871 -3.315 -4.147; H -0.291 -3.540 -3.383; H -0.615 -2.386 -4.327; O 0.654 3.766 0.952; H 0.444 4.650 0.545; H 1.641 3.707 1.010; O 3.314 3.251 0.991; H 4.042 3.886 1.057; H 3.378 2.834 0.098; O 0.142 -0.683 -4.016; H 0.060 0.116 -4.558; H -0.278 -0.462 -3.148; O 2.941 1.878 -1.316; H 2.658 1.055 -0.866; H 3.492 1.568 -2.078; O 2.319 1.310 2.834; H 1.446 1.127 2.427; H 2.730 1.967 2.236"}], "run_times": ["a search by a learned potential (OrbMol-v2, with a cheap continuum), with single points by B3LYP-D4 in C-PCM water in PySCF, 3 runs (3 to 15 atoms): 18 to 173 s each on 8 vCPUs (AMD EPYC, Intel Xeon).", "relaxation of the likeliest forms by B3LYP-D4 in C-PCM water, in PySCF, 4 runs (3 to 9 atoms): 17 to 258 s each on 4 vCPUs (AMD EPYC).", "a search by a learned potential (OrbMol-v2, with a cheap continuum), with single points and forces by B3LYP-D4 in C-PCM water in PySCF, 2 runs (15 to 18 atoms): 343 to 401 s each on 8 vCPUs (AMD EPYC).", "a search by a learned potential (OrbMol-v2, with a cheap continuum and a closed-shell stand-in for the centre), with single points by B3LYP-D4 in C-PCM water in PySCF (15 atoms): 126 s on 8 vCPUs (AMD EPYC).", "relaxation of the likeliest forms by B3LYP-D4 in C-PCM water, in PySCF, 8 runs (10 to 13 atoms): 54 to 493 s each on 8 vCPUs (AMD EPYC, Intel Xeon).", "a search by a learned potential (OrbMol-v2, with a cheap continuum and a closed-shell stand-in for the centre), with single points and forces by B3LYP-D4 in C-PCM water in PySCF, 2 runs (15 to 18 atoms): 120 to 565 s each on 8 vCPUs (AMD EPYC, Intel Xeon).", "vibrations by B3LYP-D4 in C-PCM water, in PySCF, 6 runs (3 to 10 atoms): 5 to 265 s each on 4 vCPUs (AMD EPYC, Intel Xeon).", "def2-TZVPD single points in PySCF, in four functionals in SMD water, and in ωB97M-V also in C-PCM and a vacuum, 15 runs (3 to 13 atoms): 11 to 465 s each on 4 vCPUs (AMD EPYC, Intel Xeon).", "a search for forms with more bound waters by a learned potential (OrbMol-v2, with a cheap continuum), with single points by B3LYP-D4 in C-PCM water in PySCF, 2 runs (12 to 13 atoms): 29 to 34 s each on 8 vCPUs (AMD EPYC).", "a search of outer waters by a learned potential (OrbMol-v2, with a cheap continuum), 6 runs (40 to 46 atoms): 629 to 999 s each on 32 vCPUs (AMD EPYC).", "relaxation with outer waters by B3LYP-D4 in C-PCM water, in PySCF, 9 runs (40 to 46 atoms): 251 to 1,127 s each on 16 vCPUs (AMD EPYC, Intel Xeon).", "a search of outer waters by a learned potential (OrbMol-v2, with a cheap continuum), with a closed-shell stand-in for the centre, 3 runs (45 to 46 atoms): 573 to 1,204 s each on 32 vCPUs (AMD EPYC, Intel Xeon).", "vibrations with outer waters by B3LYP-D4 in C-PCM water, in PySCF, 7 runs (40 to 46 atoms): 796 to 2,433 s each on 32 vCPUs (AMD EPYC, Intel Xeon).", "def2-TZVPD single points in PySCF, in three functionals in SMD water, 3 runs (45 to 46 atoms): 1,423 to 1,706 s each on 16 vCPUs (AMD EPYC).", "def2-TZVPD single points in PySCF, in three functionals in SMD water, 3 runs (40 atoms): 822 to 1,223 s each on 8 vCPUs (AMD EPYC).", "a search by a learned potential (OrbMol-v2, with a cheap continuum), with single points by B3LYP-D4 in C-PCM water in PySCF (19 atoms): 157 s on 16 vCPUs (Intel Xeon).", "a search by a learned potential (OrbMol-v2, with a cheap continuum), with single points and forces by B3LYP-D4 in C-PCM water in PySCF, 2 runs (19 atoms): 256 to 319 s each on 16 vCPUs (AMD EPYC, Intel Xeon).", "a search by a learned potential (OrbMol-v2, with a cheap continuum and a closed-shell stand-in for the centre), with single points by B3LYP-D4 in C-PCM water in PySCF (19 atoms): 184 s on 16 vCPUs (AMD EPYC).", "a search by a learned potential (OrbMol-v2, with a cheap continuum and a closed-shell stand-in for the centre), with single points and forces by B3LYP-D4 in C-PCM water in PySCF, 2 runs (19 atoms): 189 to 418 s each on 16 vCPUs (AMD EPYC, Intel Xeon)."]}